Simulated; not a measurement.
{"series": "Knocking the modifier's own atom off bare Cu(110), along the normal (4 in the cell, or 5.6 per nm²)", "what_changes": "the modifier, and with it the site", "about": "These values are gathered from the members' own records, and the series may have further members that aren't given here. A pair of members is compared in the methods that have both. The methods disagree on it if two put it in opposite orders, each by more than any stated margin, and it's otherwise too close to tell if one is within that margin. Signs are counted likewise. A percentage is null where the mean size is within the margin. Agreement between methods doesn't show that they're right.", "quantities": [{"quantity": "the least kick that takes it off, in eV", "methods_and_checks": ["Molecular dynamics in r²SCAN in VASP, on few k-points, with each threshold found to within 3%. Where surfaces are compared, each has one site, chosen for its few bonds to the host, and beside a foreign atom if any is. It needn't be the easiest site. A group's atoms all get the same velocity, and the threshold for a recoil of just one of them could be quite different. A sample was searched again in other functionals. Three thresholds in r²SCAN were checked against electron-beam damage. A threshold's largest part is the energy to free an atom, which was checked by 24 elements' cohesive energies, without zero-point or spin–orbit terms. In r²SCAN those are a mean of 0.36 eV (6%) off, and the differences between elements 0.51 eV (25%), of which 94% have the right sign. The three thresholds meet the marks that were set beforehand, but those differences miss theirs, of 20%, so a comparison between elemental solids is rough."], "members": [{"member": "added Br: Br from atom 64, with 2 bonds to Cu", "note": "Its own record lists doubts.", "r²SCAN": 3.84}, {"member": "added Cl: Cl from atom 64, with 2 bonds to Cu", "r²SCAN": 3.91}, {"member": "added N: N from atom 66, with 4 bonds to Cu", "r²SCAN": 5.6}, {"member": "added S: S from atom 64, with 5 bonds to Cu", "r²SCAN": 5.2}]}, {"quantity": "the frozen removal energy, in eV", "methods_and_checks": ["In VASP, on few k-points. The energy to take the kicked atoms far away with every atom frozen, theirs and the slab's, as single points on the r²SCAN structure. The slab and the free atoms are each neutral, and each the lowest that a few starting spins led to. The other methods start from r²SCAN's electronic states, and only rVV10 has long-range dispersion. Nothing relaxes, so it's more than a desorption energy. It can't be measured."], "members": [{"member": "added Br: Br from atom 64, with 2 bonds to Cu", "note": "Its own record lists doubts.", "r²SCAN": 3.37, "r²SCAN+rVV10": 3.57, "PBEsol": 3.48, "RPBE": 2.7}, {"member": "added Cl: Cl from atom 64, with 2 bonds to Cu", "r²SCAN": 3.67, "r²SCAN+rVV10": 3.83, "PBEsol": 3.85, "RPBE": 3.11}, {"member": "added N: N from atom 66, with 4 bonds to Cu", "r²SCAN": 5.21, "r²SCAN+rVV10": 5.32, "PBEsol": 6.03, "RPBE": 4.73}, {"member": "added S: S from atom 64, with 5 bonds to Cu", "r²SCAN": 5.0, "r²SCAN+rVV10": 5.21, "PBEsol": 5.44, "RPBE": 4.27}], "agreement": {"margin": 0.1, "all methods": {"on_each_member's_sign": {"agree": 4, "disagree": 0}, "on_each_pair's_order": {"agree": 6, "disagree": 0}}, "r²SCAN+rVV10 against r²SCAN": {"on_each_member's_sign": {"agree": 4, "disagree": 0}, "on_each_pair's_order": {"agree": 6, "disagree": 0}, "mean_difference": 0.17, "mean_absolute_difference_as_percent_of_the_mean_size": 3.9, "mean_absolute_difference_in_changes_between_members_as_percent_of_their_mean_size": 5.0}, "PBEsol against r²SCAN": {"on_each_member's_sign": {"agree": 4, "disagree": 0}, "on_each_pair's_order": {"agree": 6, "disagree": 0}, "mean_difference": 0.388, "mean_absolute_difference_as_percent_of_the_mean_size": 9.0, "mean_absolute_difference_in_changes_between_members_as_percent_of_their_mean_size": 34.9}, "RPBE against r²SCAN": {"on_each_member's_sign": {"agree": 4, "disagree": 0}, "on_each_pair's_order": {"agree": 6, "disagree": 0}, "mean_difference": -0.61, "mean_absolute_difference_as_percent_of_the_mean_size": 14.1, "mean_absolute_difference_in_changes_between_members_as_percent_of_their_mean_size": 12.6}}}]}